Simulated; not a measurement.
{"formula": "TaV2Mo2", "space_group": "R-3m", "property": "plasma frequency and Fermi velocity", "method": {"name": "r²SCAN", "program": "The DFT code and BoltzTraP2 26.3.1", "known_error": "In our tests on 28 metals, its plasma frequencies missed the measured ones by 13% in the median and were mostly too high, most of all in the magnets Fe and FeSn, at 1.7 and 2.6 times the measured."}, "notes": ["BoltzTraP2 interpolated the bands from 2000 irreducible k-points. The sums over the Fermi surface are at 300 K, without spin–orbit coupling. The plasma frequency is Drude's, unscreened. All electrons are taken to have one mean free path λ, which isn't calculated. Correlations that make electrons heavier are left out."], "values": {"plasma_frequency_eV": 5.1, "rms_fermi_velocity_1e5_m_per_s": 4.31, "resistivity_times_mean_free_path_1e-16_ohm_m2": 9.23, "lowest_plasma_frequency_eV": 5.04, "highest_plasma_frequency_eV": 5.22, "resistivity_times_mean_free_path_along_best_axis_1e-16_ohm_m2": 9.0, "resistivity_times_mean_free_path_along_worst_axis_1e-16_ohm_m2": 9.74}, "structure": {"cell": {"a": 4.354, "c": 13.827}, "sites": [["Ta", "3a", 0, 0, 0], ["V", "6c", 0, 0, 0.2052], ["Mo", "6c", 0, 0, 0.4044]], "relaxed_in": "r²SCAN", "starting_structure": "a calculated one from the Alexandria database"}, "ground_state": {"method": "r²SCAN", "program": "dft", "energy_above_hull_meV_per_atom": 46, "magnetic_order": "none"}, "notes_on_the_results": {"notes": ["The plasma frequency is 5.04 eV in the ab plane and 5.22 along c, with a root mean square of 5.10. On their own k-mesh, these sums have 0.81 states per eV and atom at the Fermi level.", "The resistivity times λ is 9.00 × 10⁻¹⁶ Ω m² in the ab plane and 9.74 along c, with a harmonic mean of 9.23."]}, "run_times": {"this_property": ["r²SCAN single point with band energies, 5 runs (5 atoms, 675 k-points): from 9 s (bands at 146 k-points) to 18 s (bands at 320 k-points) on 4 vCPUs (AMD EPYC), summing to 75 s.", "r²SCAN single point with band energies, 2 runs (5 atoms, 675 k-points): 9 s (bands at 786 k-points) and 15 s (bands at 2,000 k-points) on 16 vCPUs (AMD EPYC).", "BoltzTraP2, band interpolation and Boltzmann transport, 4 runs (5 atoms, 5 bands): from 7 s (146 irreducible k-points) to 37 s (2,000 irreducible k-points) on 4 vCPUs (AMD EPYC), summing to 64 s.", "Together these used 16 vCPU-minutes."]}}